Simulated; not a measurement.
{"formula": "KLiSn2Cl6", "space_group": "P1", "property": "Mössbauer parameters", "of": {"nucleus": "119Sn"}, "method": {"name": "r²SCAN+rVV10", "program": "dft", "known_error": "In our tests its isomer shifts missed 27 measured ones by 0.12 mm/s on average, and its splittings were typically a quarter off, and too large for tin(II)."}, "notes": ["The parameters are for atoms at rest. Velocities are for the γ ray of 23.87 keV. The splitting has the sign of eQVzz, for the excited level's tabulated quadrupole moment Q of −132 mb (Stone, IAEA, INDC(NDS)-0833, 2021). A site's number counts its element's sites in the structure's order.", "The isomer shift is against CaSnO₃ or SnO₂, from the density at the nucleus by a straight line that is fitted to the measured shifts of 27 sites. How well it ranks similar crystals hasn't been tested.", "Spin–orbit coupling is left out, which can move the gradients at and beside Sn. In our tests it moved some heavy elements' by next to nothing, and Bi's in Bi₂Se₃ by over half.", "The remaining notes are on the crystal's structure and ground state.", "The gap of a halide in r²SCAN+rVV10 is typically 25 to 35% too narrow, by our tests."], "caution": "The crystal's structure or ground state is in some doubt; see the notes after the results.", "structure": {"cell": {"a": 6.697, "b": 6.743, "c": 7.599, "alpha": 70.29, "beta": 71.36, "gamma": 64.98}, "sites": [["K", "1a", 0, 0, 0], ["Li", "1a", 0.5147, 0.4331, 0.5368], ["Sn", "1a", 0.1615, 0.2982, 0.2966], ["Sn", "1a", 0.7052, 0.8227, 0.6962], ["Cl", "1a", 0.2423, 0.6229, 0.3212], ["Cl", "1a", 0.4202, 0.1577, 0.8458], ["Cl", "1a", 0.3637, 0.7529, 0.6885], ["Cl", "1a", 0.6789, 0.1064, 0.373], ["Cl", "1a", 0.8434, 0.5844, 0.1308], ["Cl", "1a", 0.8862, 0.322, 0.6199]], "relaxed_in": "r²SCAN+rVV10", "starting_structure": "a calculated one from the Alexandria database"}, "values": {"sites": {"Sn1": {"isomer_shift_mm_per_s": 3.6, "quadrupole_splitting_mm_per_s": 1.35, "Vzz_1e21_V_per_m2": -16.2, "asymmetry": 0.24, "Vzz_axis": "at 48° to its shortest bond (to Cl)"}, "Sn2": {"isomer_shift_mm_per_s": 3.68, "quadrupole_splitting_mm_per_s": 1.25, "Vzz_1e21_V_per_m2": -15.0, "asymmetry": 0.13, "Vzz_axis": "at 45° to its shortest bond (to Cl)"}}, "mean_isomer_shift_mm_per_s": 3.64}, "ground_state": {"method": "r²SCAN+rVV10", "program": "dft", "energy_above_hull_meV_per_atom": 51, "magnetic_order": "none"}, "notes_on_the_results": {"notes": ["By Löwdin's projections, Sn1's valence shell holds 1.84 s and 1.45 p electrons, of which the p orbital along the axis of Vzz holds 0.62 electrons, and the two across it 0.42 each on average; Sn2's valence shell holds 1.85 s and 1.43 p electrons, of which the p orbital along the axis of Vzz holds 0.60 electrons, and the two across it 0.41 each on average. These counts move charge from anions to cations, so they compare only between sites with like neighbours, and to about 0.03 electron. In our tests such counts followed large changes of a gradient, but not always those of about 10%. In a few test crystals an s electron was worth about +3.6 mm/s of shift, and a p electron −0.4.", "The remaining notes are on the crystal's structure and ground state.", "The crystal's relaxation moved far from the starting structure."]}, "run_times": {"this_property": ["r²SCAN+rVV10 single point with electric field gradients (10 atoms, 150 k-points): 19 s on 16 vCPUs (Intel Xeon).", "r²SCAN+rVV10 single point (10 atoms, 150 k-points): 23 s on 16 vCPUs (Intel Xeon).", "Together these used 11 vCPU-minutes."]}}